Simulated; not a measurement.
{"formula": "LaFeRhGe2", "space_group": "I-4m2", "property": "surface energy and work function", "of": {"face": "(1 0 3)", "terminations": ["Fe, with Ge at 0.35 Å beneath it as cut", "Rh, with Ge at 0.35 Å beneath it as cut"]}, "method": {"name": "r²SCAN on a slab", "program": "dft", "known_error": "In our r²SCAN tests on four faces of Fe and Ni, work functions were 0.25 to 1.0 eV too low, and Fe's mean surface energy matched measurement; other magnets' are untested."}, "notes": ["The slab was started in the crystal's magnetic order, and no other was tried at the face.", "The surface stress is rough: in our test on one face of a metal, it went from 0.8 to 1.9 N/m with the mesh and the thickness.", "The moments are sizes, for each element's outermost atoms, however deep those lie. Each is within a sphere whose radius is about 0.4 of its atom's shortest bond, so a change in that bond at the face changes the value by that alone.", "The slab's two sides differ, so its energy and stress are their means, and any pair of numbers is in the order of the terminations.", "The slab is bare and stoichiometric. A learned potential (PET-OMat) chose its cut and starting positions, from which r²SCAN relaxed it, with its middle held. A reconstruction may have been missed, and no other thickness was tried.", "The remaining notes are on the crystal's structure and ground state.", "r²SCAN puts the magnetic metals Cr, Fe and Co too low in energy beside many of their compounds, so one that has been made can seem unstable, most of all where that element is among its competing phases.", "r²SCAN can give a metal moments that are too large, or that the real one lacks, and can choose the wrong order."], "caution": "The crystal's structure or ground state is in some doubt; see the notes after the results.", "structure": {"cell": {"a": 4.187, "c": 10.605}, "sites": [["La", "2a", 0, 0, 0], ["Fe", "2c", 0, 0.5, 0.25], ["Rh", "2d", 0, 0.5, 0.75], ["Ge", "4e", 0, 0, 0.3732]], "relaxed_in": "r²SCAN", "starting_structure": "a calculated one, made by putting other elements into a structure from the Materials Project or the Crystallography Open Database and relaxing it with the learned potential PET-OMat", "slab": {"atoms": 40, "thickness_A": 10.8, "surface_cell": {"a": 8.37, "b": 8.47, "gamma": 75.9}}}, "values": {"mean_surface_energy_J_per_m2": 1.13, "work_function_eV": [3.84, 4.04], "mean_tensile_surface_stress_averaged_over_directions_N_per_m": 0.5, "outer_atoms_move_out_from_slab_middle_A": [{"Fe": -0.43}, {"Rh": -0.55}], "moment_within_spheres_of_topmost_atoms_μB": [{"Fe": 2.74}, {"Fe": 2.92}], "their_moment_within_spheres_in_the_crystal_μB": [{"Fe": 2.9}, {"Fe": 2.9}]}, "ground_state": {"method": "r²SCAN", "program": "dft", "energy_above_hull_meV_per_atom": 60, "magnetic_order": "antiferromagnetic"}, "notes_on_the_results": {"notes": ["The cut breaks 11.6 La–Ge (3.24 to 3.26 Å), 8.7 La–Fe (3.38 Å), 8.7 La–Rh (3.38 Å), 5.8 Fe–Rh (2.95 to 2.97 Å), 2.9 Fe–Ge (2.47 Å), 2.9 Ge–Ge (2.69 Å) and 2.9 Rh–Ge (2.47 Å) bonds per nm², for the two new faces together.", "Another cut of this face gives 1.23 J/m², as the mean of its two sides.", "The remaining notes are on the crystal's structure and ground state.", "In its magnetic order, a distortion strains the crystal by up to 0.3%, which is averaged out in the structure that is given."]}, "run_times": {"this_property": ["The learned potential PET-OMat, first guess at the structure, which DFT may not use (10 atoms): 10 s on 4 vCPUs (AMD EPYC).", "The learned potential PET-OMat, screening and relaxations of candidate slabs, 3 runs (at most 96 atoms): from 75 s (1 face) to 3.2 min (12 faces) on 16 vCPUs (AMD EPYC), summing to 7.1 min.", "r²SCAN relaxation in a fixed cell, 6 runs (spin-polarised, cell with vacuum): from 1.8 min (20 atoms, 49 k-points, 4 steps) to 18 min (60 atoms, 20 k-points, 7 steps) on 16 vCPUs, summing to 38 min.", "r²SCAN single point, 10 runs (spin-polarised): from 49 s (20 atoms, 100 k-points, cell with vacuum) to 13 min (60 atoms, 35 k-points, cell with vacuum) on 16 vCPUs, summing to 38 min.", "Together these used 22 vCPU-hours.", "These runs were for 6 cuts of its faces together."]}}